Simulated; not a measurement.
{"formula": "VAlB4", "space_group": "Immm", "property": "plasma frequency and Fermi velocity", "method": {"name": "r²SCAN", "program": "The DFT code and BoltzTraP2 26.3.1", "known_error": "In our tests on 28 metals, its plasma frequencies missed the measured ones by 13% in the median and were mostly too high, most of all in the magnets Fe and FeSn, at 1.7 and 2.6 times the measured."}, "notes": ["BoltzTraP2 interpolated the bands from 4666 irreducible k-points. The sums over the Fermi surface are at 300 K, without spin–orbit coupling, averaged over magnetic domains. The plasma frequency is Drude's, unscreened. All electrons are taken to have one mean free path λ, which isn't calculated. Correlations that make electrons heavier are left out.", "These are the figures of the magnetic order that is given, and can change much with that order.", "The remaining notes are on the crystal's structure and ground state.", "r²SCAN can give a metal moments that are too large, or that the real one lacks, and can choose the wrong order."], "structure": {"cell": {"a": 2.958, "b": 5.122, "c": 6.447}, "sites": [["V", "2a", 0, 0, 0], ["Al", "2c", 0.5, 0.5, 0], ["B", "8l", 0, 0.3348, 0.2485]], "relaxed_in": "r²SCAN", "starting_structure": "a calculated one from the Alexandria database"}, "values": {"plasma_frequency_eV": 3.47, "rms_fermi_velocity_1e5_m_per_s": 4.2, "resistivity_times_mean_free_path_1e-16_ohm_m2": 18.2, "lowest_plasma_frequency_eV": 3.23, "highest_plasma_frequency_eV": 3.59, "resistivity_times_mean_free_path_along_best_axis_1e-16_ohm_m2": 17.8, "resistivity_times_mean_free_path_along_worst_axis_1e-16_ohm_m2": 19.0}, "ground_state": {"method": "r²SCAN", "program": "dft", "energy_above_hull_meV_per_atom": 22, "magnetic_order": "antiferromagnetic"}, "notes_on_the_results": {"notes": ["The plasma frequency is 3.59 eV along c, 3.59 along b and 3.23 along a, with a root mean square of 3.47. On their own k-mesh, these sums have 0.21 states per eV and atom at the Fermi level.", "The resistivity times λ is 17.8 × 10⁻¹⁶ Ω m² along c, 18.0 along b and 19.0 along a, with a harmonic mean of 18.2."]}, "run_times": {"this_property": ["r²SCAN single point with band energies, 11 runs (12 atoms, 972 k-points, spin-polarised): from 13 s (bands at 216 k-points) to 23 s (bands at 1,167 k-points) on 16 vCPUs (AMD EPYC), summing to 3.3 min.", "BoltzTraP2, band interpolation and Boltzmann transport, 3 runs (12 atoms, 6 bands): from 5 s (216 irreducible k-points) to 10 s (1,614 irreducible k-points) on 4 vCPUs (AMD EPYC), summing to 21 s.", "BoltzTraP2, band interpolation and Boltzmann transport (12 atoms, 6 bands, 4,666 irreducible k-points): 2.2 min on 32 vCPUs (AMD EPYC).", "Together these used 2.1 vCPU-hours."]}}